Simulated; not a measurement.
{"material": "amorphous SiO₂/largely crystalline HfO₂ with an oxide layer of 75% Mg and 25% V", "family": "dipole layers between amorphous silica and largely crystalline hafnia", "design": {"dopant": "V", "codopant": "Mg", "share": 75}, "added_cations_1e14_per_cm2": {"Mg": 5.44, "V": 1.81}, "method": "Learned potentials made this structure. NEP89 quenched the two films, and PET-MAD relaxed them, and then, with every mass set to 25 u, melted the middle of the stack at 5000 K, held it at 3200 K for 4.5 ps, cooled it to 1400 K in 9 ps and then to 100 K, and relaxed it. r²SCAN at 500 eV (PAW, Γ point, dipole correction) then relaxed it for up to 12 steps, towards 0.12 eV/Å. Atoms tagged 0 stayed where the potentials put them, and those tagged 2 moved as one body. The undoped stacks' and crystalline oxides' values were calculated beforehand in the DFT code, with the same PAW files. A threshold shift is the vacuum step of a blank, which is the same stack with a layer of HfO₂, less this stack's.", "check_against_measurements": "This method missed its check: for six elements, differences between mean shifts were 0.32 V off, where 0.25 was allowed and predicting no change gives 0.44. That supports a large change's direction, and not its size. The other quantities are unchecked. No measured shift was compared for V.", "limits": "There is no silicon channel, gate metal or fixed charge, and the layer was put at the interface by hand. The potentials have no explicit long-range electrostatics. PET-MAD's energies favour large dipoles more than r²SCAN's do, so it probably exaggerates differences between layers. The slab's free faces can set its gap. The melt's height is fixed by an assumed volume for each oxide, which the added thickness mostly repeats.", "note": "This is one small glass. Its step scatters from glass to glass by 0.6 to 1.2 V, depending on the layer, so only the mean of many is a prediction. A state's shares are as the DFT code divides it among the atoms, and another division would give other shares.", "zero_of_the_shifts": "The blank only adds HfO₂ to HfO₂, which should shift nothing, yet its vacuum step lies 0.26 ± 0.05 V from that of the stack with no layer, for an unknown cause. So the zero of these shifts is unsure by about that much, and those from the blank were mostly more negative than the measured ones.", "threshold_shift_of_all_cells_V": {"mean": -0.298, "standard_error": 0.081, "cells": 127, "mean_from_the_stack_with_no_layer": -0.029}, "r2SCAN": {"vacuum_step_hafnia_less_silica_eV": -1.012, "slab_gap_eV": 2.971, "highest_filled_state_shares": {"O": 0.94, "Si": 0.04, "Hf": 0.01, "Mg": 0.02, "V": 0.0}, "lowest_empty_state_shares": {"O": 0.26, "Si": 0.01, "Hf": 0.02, "Mg": 0.02, "V": 0.69}, "threshold_shift_V": -0.632, "largest_force_left_eV_per_angstrom": 0.081, "dopants": {"Mg": {"effective_coordination_number": 3.92, "oxygen_bond_angstrom": 2.008, "share_of_its_oxygens_on_Si": 0.61, "share_of_its_oxygens_on_Hf": 0.33}, "V": {"effective_coordination_number": 3.73, "oxygen_bond_angstrom": 1.7, "share_of_its_oxygens_on_Si": 0.25, "share_of_its_oxygens_on_Hf": 0.5}}, "Si_O_Si_bridges": 42, "oxygens_on_one_Si": 11, "O_O_bonds": 0}, "structure_from_the_learned_potentials": {"cell_angstrom": [10.5, 10.5, 28.0], "elements": "O Si Si O O Si Si O O Si O O Si O O O O O Si O O O O O O O O O Si O O Si O O O Si Si O O O Si O O O Si O O Si O O Si Si Si O Si O O O O Si O O Si Si Si O Si Si O O O O O O Hf O Hf Hf O O O O Hf Hf O Hf O O O O O O Hf Hf O O Hf Hf O O Hf O O Hf Hf O O O O Hf Hf O O Hf O O Hf O O O O O Hf O O Hf O Hf O Hf O O O O Hf O O O Hf O O O O Hf O Mg O Mg O O O O O V O Mg Mg O Mg V O Mg O", "tags": "0111010000010110100011110101010100000000111101111010001110010101110110011122112221212211122212112211221222211112112111221212121112222212112211211111111111111111111", "positions_angstrom": [[0.079, 10.281, 7.431], [6.08, 4.088, 11.435], [8.396, 5.819, 14.36], [1.276, 3.515, 9.511], [1.404, 2.57, 7.228], [7.166, 3.605, 8.817], [5.028, 10.358, 6.796], [2.867, 2.865, 5.117], [10.083, 4.404, 7.451], [9.795, 4.608, 5.84], [2.537, 8.238, 8.2], [8.465, 2.985, 9.601], [1.362, 2.436, 5.606], [9.127, 8.893, 11.901], [6.729, 9.812, 13.421], [9.0, 10.304, 5.272], [5.88, 9.715, 10.915], [5.268, 10.115, 8.375], [1.043, 3.939, 8.027], [8.203, 4.44, 5.488], [8.113, 9.493, 9.29], [9.29, 6.966, 15.316], [1.784, 4.859, 11.568], [6.367, 5.68, 11.036], [4.459, 1.349, 6.492], [1.888, 3.321, 16.215], [0.972, 0.906, 5.216], [6.255, 7.69, 9.218], [0.024, 10.211, 5.794], [2.521, 2.272, 11.523], [4.045, 9.175, 6.263], [3.886, 2.396, 12.443], [6.815, 3.069, 7.272], [0.403, 8.743, 5.273], [2.076, 5.134, 7.632], [9.358, 0.05, 8.484], [3.682, 5.298, 7.854], [0.218, 3.483, 5.079], [10.279, 6.094, 5.39], [7.656, 1.917, 5.153], [7.095, 6.377, 9.787], [4.879, 1.132, 12.308], [8.519, 1.359, 12.008], [4.559, 3.808, 11.994], [0.621, 7.326, 6.013], [3.722, 5.433, 9.487], [7.094, 3.613, 12.527], [6.24, 9.294, 9.442], [0.021, 8.833, 9.623], [2.228, 7.192, 5.802], [5.434, 10.088, 12.497], [4.264, 2.882, 5.963], [7.805, 0.562, 6.017], [8.265, 0.832, 7.562], [9.205, 2.049, 10.754], [6.01, 3.352, 9.924], [7.303, 5.241, 8.639], [6.435, 10.212, 6.013], [4.238, 3.925, 7.221], [2.789, 5.968, 10.728], [4.31, 6.599, 7.101], [1.407, 6.75, 10.067], [3.308, 7.849, 6.811], [1.391, 3.323, 11.093], [1.096, 7.827, 8.873], [10.381, 2.956, 11.484], [7.058, 3.302, 5.701], [9.088, 8.525, 10.41], [8.592, 6.998, 10.126], [5.545, 3.432, 5.084], [0.199, 7.421, 7.597], [9.869, 0.918, 9.73], [9.972, 7.38, 19.125], [4.436, 3.923, 19.297], [4.194, 3.83, 21.395], [0.313, 3.833, 22.87], [5.87, 9.064, 18.629], [3.303, 7.364, 17.052], [5.61, 5.585, 20.912], [3.08, 5.58, 21.107], [2.754, 0.329, 22.918], [6.907, 0.304, 18.527], [6.858, 2.079, 22.496], [0.393, 5.435, 18.818], [8.332, 5.581, 21.108], [6.859, 9.079, 22.496], [1.56, 3.638, 18.94], [1.179, 7.311, 13.322], [4.489, 5.374, 17.12], [8.004, 7.329, 22.919], [5.563, 3.833, 22.867], [5.607, 2.083, 20.91], [3.102, 3.947, 17.704], [1.609, 9.078, 22.497], [6.926, 2.221, 16.92], [6.915, 3.849, 18.826], [1.609, 5.579, 22.498], [4.196, 7.331, 21.397], [9.558, 3.831, 19.27], [9.555, 5.512, 17.385], [1.609, 2.08, 22.496], [0.313, 0.333, 22.869], [3.382, 2.535, 13.976], [9.446, 3.83, 21.396], [9.445, 7.332, 21.396], [0.312, 7.335, 22.872], [0.358, 2.084, 20.912], [8.278, 4.318, 15.136], [2.185, 8.801, 18.122], [8.474, 7.403, 17.366], [5.83, 5.631, 18.763], [3.081, 9.079, 21.108], [4.296, 7.18, 15.227], [8.23, 3.864, 17.216], [8.004, 0.329, 22.918], [1.621, 7.819, 15.836], [8.174, 0.479, 16.727], [1.528, 0.656, 18.565], [2.754, 7.327, 22.92], [3.08, 2.082, 21.106], [7.038, 5.735, 17.05], [8.331, 9.081, 21.107], [3.186, 0.157, 17.57], [2.755, 3.829, 22.921], [2.356, 0.568, 15.781], [9.445, 0.331, 21.394], [4.464, 0.248, 19.254], [5.779, 2.067, 18.667], [9.642, 0.374, 19.352], [4.194, 0.331, 21.395], [5.562, 0.334, 22.868], [0.36, 5.585, 20.913], [8.331, 2.081, 21.106], [5.562, 7.334, 22.871], [0.368, 9.3, 18.781], [0.359, 9.084, 20.912], [0.615, 2.04, 14.179], [4.488, 7.29, 19.033], [6.86, 5.579, 22.497], [5.61, 9.083, 20.913], [7.115, 7.418, 18.934], [4.103, 2.094, 17.474], [8.005, 3.829, 22.92], [0.17, 2.098, 18.828], [4.499, 9.152, 17.105], [5.984, 8.432, 14.682], [9.549, 9.246, 17.266], [8.654, 10.25, 13.243], [9.238, 5.666, 13.034], [10.299, 9.385, 14.414], [4.361, 9.168, 13.238], [8.31, 0.952, 14.88], [9.471, 2.105, 17.212], [0.328, 7.879, 14.723], [3.538, 6.833, 11.762], [5.654, 5.752, 15.553], [8.254, 2.629, 13.691], [6.936, 6.556, 14.364], [3.256, 7.635, 13.478], [1.993, 2.082, 14.998], [2.08, 5.877, 17.836], [0.204, 6.208, 12.039], [7.092, 8.858, 16.657]]}, "structure_after_r2SCAN": {"cell_angstrom": [10.5, 10.5, 28.0], "elements": "O Si Si O O Si Si O O Si O O Si O O O O O Si O O O O O O O O O Si O O Si O O O Si Si O O O Si O O O Si O O Si O O Si Si Si O Si O O O O Si O O Si Si Si O Si Si O O O O O O Hf O Hf Hf O O O O Hf Hf O Hf O O O O O O Hf Hf O O Hf Hf O O Hf O O Hf Hf O O O O Hf Hf O O Hf O O Hf O O O O O Hf O O Hf O Hf O Hf O O O O Hf O O O Hf O O O O Hf O Mg O Mg O O O O O V O Mg Mg O Mg V O Mg O", "tags": "0111010000010110100011110101010100000000111101111010001110010101110110011122112221212211122212112211221222211112112111221212121112222212112211211111111111111111111", "positions_angstrom": [[0.079, 10.281, 7.431], [6.011, 4.219, 11.337], [8.373, 6.137, 14.085], [1.313, 3.539, 9.5], [1.404, 2.57, 7.228], [7.184, 3.676, 8.762], [5.028, 10.358, 6.796], [2.867, 2.865, 5.117], [10.083, 4.404, 7.451], [9.795, 4.608, 5.84], [2.537, 8.238, 8.2], [8.504, 3.069, 9.49], [1.362, 2.436, 5.606], [8.969, 9.029, 11.843], [6.658, 10.114, 13.346], [9.0, 10.304, 5.272], [5.97, 9.799, 10.846], [5.268, 10.115, 8.375], [1.043, 3.939, 8.027], [8.203, 4.44, 5.488], [8.148, 9.5, 9.226], [9.278, 7.344, 14.967], [1.804, 4.875, 11.573], [6.345, 5.785, 10.927], [4.459, 1.349, 6.492], [1.89, 3.801, 15.859], [0.972, 0.906, 5.216], [6.292, 7.742, 9.132], [0.024, 10.211, 5.794], [2.478, 2.278, 11.463], [4.045, 9.175, 6.263], [3.883, 2.534, 12.276], [6.815, 3.069, 7.272], [0.403, 8.743, 5.273], [2.076, 5.134, 7.632], [9.358, 0.05, 8.484], [3.682, 5.298, 7.854], [0.218, 3.483, 5.079], [10.279, 6.094, 5.39], [7.656, 1.917, 5.153], [7.127, 6.438, 9.698], [4.93, 1.348, 12.038], [8.412, 1.542, 11.892], [4.443, 3.975, 11.766], [0.621, 7.326, 6.013], [3.743, 5.444, 9.475], [6.923, 3.78, 12.524], [6.286, 9.33, 9.39], [0.051, 8.836, 9.652], [2.228, 7.192, 5.802], [5.426, 10.314, 12.338], [4.264, 2.882, 5.963], [7.805, 0.562, 6.017], [8.265, 0.832, 7.562], [9.188, 2.135, 10.654], [6.036, 3.431, 9.864], [7.328, 5.303, 8.551], [6.435, 10.212, 6.013], [4.238, 3.925, 7.221], [2.824, 5.966, 10.723], [4.31, 6.599, 7.101], [1.422, 6.725, 10.045], [3.308, 7.849, 6.811], [1.364, 3.359, 11.081], [1.102, 7.824, 8.874], [10.328, 3.066, 11.393], [7.058, 3.302, 5.701], [9.085, 8.557, 10.391], [8.622, 7.035, 10.06], [5.545, 3.432, 5.084], [0.199, 7.421, 7.597], [9.865, 0.956, 9.705], [9.926, 7.81, 18.807], [4.386, 4.34, 18.98], [4.137, 4.276, 21.062], [0.255, 4.278, 22.537], [5.832, 9.471, 18.307], [3.278, 7.77, 16.752], [5.552, 6.031, 20.579], [3.023, 6.026, 20.774], [2.697, 0.774, 22.585], [6.856, 0.715, 18.256], [6.8, 2.525, 22.163], [0.371, 5.87, 18.496], [8.274, 6.026, 20.775], [6.801, 9.524, 22.163], [1.524, 4.07, 18.605], [1.102, 7.605, 12.994], [4.476, 5.761, 16.82], [7.946, 7.774, 22.586], [5.506, 4.279, 22.534], [5.55, 2.528, 20.577], [3.077, 4.372, 17.386], [1.552, 9.523, 22.164], [6.931, 2.644, 16.676], [6.865, 4.284, 18.558], [1.551, 6.024, 22.165], [4.138, 7.776, 21.064], [9.517, 4.26, 18.93], [9.552, 5.948, 17.064], [1.551, 2.525, 22.163], [0.256, 0.778, 22.536], [3.476, 2.692, 13.833], [9.389, 4.276, 21.063], [9.388, 7.777, 21.063], [0.255, 7.78, 22.539], [0.301, 2.529, 20.579], [8.27, 4.673, 14.919], [2.126, 9.212, 17.773], [8.439, 7.8, 17.084], [5.799, 6.048, 18.456], [3.024, 9.525, 20.775], [4.305, 7.527, 14.978], [8.222, 4.281, 16.98], [7.947, 0.774, 22.585], [1.66, 8.166, 15.452], [8.214, 0.894, 16.563], [1.516, 1.058, 18.35], [2.696, 7.772, 22.587], [3.023, 2.527, 20.774], [7.022, 6.148, 16.765], [8.273, 9.526, 20.774], [3.141, 0.567, 17.285], [2.697, 4.275, 22.588], [2.134, 0.968, 15.59], [9.387, 0.776, 21.061], [4.418, 0.678, 18.934], [5.728, 2.494, 18.354], [9.57, 0.816, 18.981], [4.136, 0.776, 21.062], [5.505, 0.78, 22.535], [0.302, 6.03, 20.58], [8.274, 2.527, 20.773], [5.505, 7.779, 22.538], [0.333, 9.73, 18.464], [0.302, 9.529, 20.579], [0.644, 2.492, 13.844], [4.445, 7.73, 18.702], [6.802, 6.024, 22.164], [5.552, 9.529, 20.58], [7.084, 7.823, 18.66], [4.06, 2.508, 17.148], [7.947, 4.274, 22.587], [0.171, 2.527, 18.512], [4.457, 9.589, 16.762], [5.913, 8.78, 14.57], [9.539, 9.636, 16.935], [8.584, 10.481, 13.122], [9.183, 5.837, 12.761], [10.36, 9.768, 14.092], [4.267, 9.455, 12.997], [8.333, 1.247, 14.706], [9.5, 2.552, 16.89], [0.312, 8.24, 14.393], [3.552, 6.864, 11.741], [5.642, 6.066, 15.242], [8.248, 2.896, 13.552], [6.925, 6.882, 14.083], [3.194, 7.919, 13.287], [1.965, 2.468, 14.75], [2.062, 6.298, 17.535], [0.263, 6.233, 11.894], [7.036, 9.222, 16.425]]}, "run_times": ["melt and quench of 2 cells with the learned potential PET-MAD, 64 runs (163 atoms): 3,228 to 6,364 s each on 4 vCPUs (AMD EPYC, Intel Xeon).", "r²SCAN relaxation, 128 runs (163 atoms): 107 to 753 s each on 16 vCPUs (AMD EPYC, Intel Xeon).", "HSE06 single point, 4 runs (163 atoms): 547 to 902 s each on 16 vCPUs (AMD EPYC, Intel Xeon)."]}